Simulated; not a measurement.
{"formula": "Bi2Te2O7", "space_group": "C2/m", "property": "phonon spectrum", "method": {"name": "harmonic phonons by finite displacements in r²SCAN", "program": "Our DFT code for the forces and phonopy 4.13 for the interpolation, with our own scripts for the force constants and sums", "known_error": "In our tests of r²SCAN, 11 of 136 crystals with a measured structure had an imaginary mode, and in 7 crystals whose lowest mode was at 20i to 73i cm⁻¹, VASP's lay within 9 cm⁻¹ of it."}, "notes": ["The force constants are from frozen waves at 6 distinct wavevectors, on a superlattice that is at least 11 Å across.", "The LO–TO splitting is from Born charges and ε∞ found by perturbation theory in our DFT code with r²SCAN.", "The optical frequencies at Γ are without the shift of the longitudinal modes.", "The zone's boundary is listed only where a wave doubles the cell.", "The dispersion's lines are in the reciprocal axes of the conventional cell, and run from Γ up to the wave that doubles the primitive cell. A point with * is interpolated, which is least sure for the lowest branches, and can make a real mode imaginary. At ζ = 0 the longitudinal modes have their shift for that direction.", "A negative frequency is an imaginary one.", "Wavevectors q are in the reciprocal axes of the conventional cell.", "The vibrations are calculated without spin–orbit coupling, which can shift them with such heavy atoms.", "The remaining notes are on the crystal's structure and ground state.", "With spin–orbit coupling a gap in r²SCAN is usually too narrow, so it needn't be nearer the real one than the gap without."], "caution": "Some of these results are doubtful; see the notes after them.", "structure": {"cell": {"a": 8.161, "b": 7.837, "c": 5.853, "beta": 98.38}, "sites": [["Bi", "4g", 0, 0.277, 0], ["Te", "4i", 0.2463, 0, 0.5756], ["O", "2c", 0, 0, 0.5], ["O", "4i", 0.4999, 0, 0.2273], ["O", "8j", 0.2331, 0.1877, 0.7768]], "relaxed_in": "r²SCAN", "starting_structure": "a calculated one from the Alexandria database"}, "values": {"has_imaginary_modes": true, "most_imaginary_frequency_cm-1": -64, "most_imaginary_at": "q = (1/2, 1/2, 1/2)", "highest_frequency_cm-1": 746, "optical_frequencies_at_gamma_cm-1": [-63, 45, 55, 77, 105, 114, 122, 139, 155, 156, 171, 175, 175, 203, 275, 289, 305, 316, 334, 338, 409, 434, 436, 482, 525, 580, 620, 629, 711, 713], "highest_longitudinal_frequency_at_gamma_cm-1": 746, "frequencies_at_zone_boundary_cm-1": {"q = (1/2, 1/2, 1/2)": [-64, 32, 44, 59, 63, 69, 80, 114, 118, 136, 150, 153, 161, 165, 184, 191, 201, 272, 281, 317, 332, 339, 384, 415, 428, 448, 475, 514, 608, 635, 640, 703, 736], "q = (1, 0, 0)": [-48, 23, 37, 49, 54, 77, 92, 109, 130, 133, 135, 144, 146, 154, 193, 199, 206, 272, 284, 292, 354, 359, 391, 417, 443, 449, 496, 506, 586, 598, 699, 710, 723], "q = (0, 0, 1/2)": [-41, -25, 41, 42, 47, 84, 86, 101, 123, 124, 153, 156, 156, 159, 170, 176, 257, 275, 284, 317, 328, 345, 369, 430, 440, 441, 481, 521, 614, 635, 641, 689, 743], "q = (1, 0, 1/2)": [-32, -26, 54, 58, 59, 62, 75, 90, 120, 128, 131, 142, 172, 174, 176, 188, 256, 294, 309, 316, 319, 379, 386, 422, 437, 448, 474, 496, 597, 613, 694, 700, 718], "q = (1/2, 1/2, 0)": [-22, 38, 43, 54, 68, 73, 76, 90, 126, 127, 144, 149, 158, 162, 180, 183, 273, 274, 294, 322, 330, 359, 373, 416, 423, 444, 465, 541, 591, 651, 665, 692, 737]}, "dispersion_cm-1": {"(ζ, 0, 0)": {"ζ = 0": [-63, 0, 0, 0, 46, 55, 77, 105, 114, 122, 139, 155, 156, 175, 175, 203, 260, 289, 305, 316, 320, 334, 407, 434, 436, 469, 482, 525, 620, 627, 629, 711, 741], "ζ = 1/2*": [-17, 24, 49, 50, 62, 78, 87, 88, 119, 135, 136, 146, 158, 165, 185, 187, 262, 276, 292, 328, 338, 360, 384, 415, 435, 445, 495, 507, 611, 631, 676, 691, 740], "ζ = 1": [-48, 23, 37, 49, 54, 77, 92, 109, 130, 133, 135, 144, 146, 154, 193, 199, 206, 272, 284, 292, 354, 359, 391, 417, 443, 449, 496, 506, 586, 598, 699, 710, 723]}, "(0, ζ, 0)": {"ζ = 0": [-63, 0, 0, 0, 45, 55, 77, 108, 114, 122, 140, 155, 158, 171, 175, 175, 203, 275, 289, 305, 316, 338, 373, 409, 434, 436, 482, 556, 580, 629, 702, 711, 713], "ζ = 1/2*": [-51, -43, 25, 39, 47, 71, 84, 112, 114, 123, 134, 149, 163, 168, 180, 201, 204, 274, 281, 295, 328, 349, 386, 414, 433, 440, 478, 544, 580, 615, 700, 708, 719], "ζ = 1": [-48, 23, 37, 49, 54, 77, 92, 109, 130, 133, 135, 144, 146, 154, 193, 199, 206, 272, 284, 292, 354, 359, 391, 417, 443, 449, 496, 506, 586, 598, 699, 710, 723]}, "(0, 0, ζ)": {"ζ = 0": [-62, 0, 0, 0, 55, 59, 77, 105, 114, 122, 139, 155, 156, 175, 175, 203, 266, 288, 289, 305, 316, 334, 363, 434, 436, 442, 482, 525, 620, 629, 639, 711, 727], "ζ = 1/4*": [-49, 12, 31, 38, 46, 68, 80, 102, 117, 132, 134, 150, 155, 170, 174, 194, 268, 271, 289, 318, 319, 339, 365, 432, 438, 441, 482, 523, 616, 633, 640, 698, 737], "ζ = 1/2": [-41, -25, 41, 42, 47, 84, 86, 101, 123, 124, 153, 156, 156, 159, 170, 176, 257, 275, 284, 317, 328, 345, 369, 430, 440, 441, 481, 521, 614, 635, 641, 689, 743]}}, "density_of_states": {"bin_width_cm-1": 40, "percent_of_modes": [4, 11, 7, 13, 10, 2, 4, 6, 5, 4, 6, 5, 2, 2, 2, 4, 2, 4, 3], "percent_imaginary": 3.9}, "mean_frequency_cm-1": null, "zero_point_energy_meV_per_atom": null, "vibrational_entropy_J_per_K_mol_atoms": null, "isochoric_heat_capacity_J_per_K_mol_atoms": null}, "ground_state": {"method": "r²SCAN", "program": "our DFT code", "energy_above_hull_meV_per_atom": 52, "magnetic_order": "none"}, "notes_on_the_results": {"notes": ["There are imaginary modes at 6 of the 6 wavevectors that were calculated. The lowest calculated mode is 64i cm⁻¹ at q = (1/2, 1/2, 1/2). It has 87% of its kinetic energy on O, and moves the atoms mostly along c. O moves furthest. So the crystal would distort at 0 K, unless zero-point motion prevents it. Heat can make such a structure stable, which harmonic phonons can't show.", "The sums over the modes don't count as values, since they need every mode to be real. With every imaginary mode, which is 3.9% of all, taken as a real one of the same size, the sums over the zone give a mean frequency of 288 cm⁻¹, a zero-point energy of 53.6 meV per atom, and at 298 K an entropy of 28.3 and a heat capacity of 20.4 J/(K·mol of atoms). The lowest gap in the spectrum runs from 556 to 580 cm⁻¹.", "The remaining notes are on the crystal's structure and ground state.", "The crystal lies 52 meV per atom above another structure of this formula, one from the Materials Project in space group Pbcn.", "Without spin–orbit coupling, a wide gap in r²SCAN of an oxide of Bi is typically within about 10% of the measured edge of absorption."]}, "run_times": {"this_property": ["Our DFT code, r²SCAN single point, 23 runs (11 atoms, 96 k-points): 11 to 22 s each on 4 vCPUs (AMD EPYC), summing to 7.1 min.", "Our DFT code, r²SCAN single point, 67 runs (22 atoms, 48 k-points): 8 to 21 s each on 16 vCPUs, summing to 15 min.", "Our DFT code, r²SCAN DFPT permittivity and Born charges with their ground state (11 atoms, 45 k-points, further k-points of its own for the field's response): 9 s on 16 vCPUs (AMD EPYC).", "phonopy, phonon spectrum and thermal properties from given force constants (11 atoms): 6 s on 4 vCPUs (Intel Xeon).", "phonopy, phonon density of states from given force constants (11 atoms): 3 s on 4 vCPUs (Intel Xeon).", "phonopy, phonon dispersion from given force constants (11 atoms): 1 s on 4 vCPUs (Intel Xeon).", "Together these used 4.5 vCPU-hours."]}}